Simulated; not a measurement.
{"formula": "Ba6SnNb4O18", "space_group": "R-3m", "property": "point defect", "of": {"defect": "Sn vacancy"}, "method": {"name": "HSE06 supercell at one k-point, with the atoms held where r²SCAN left them after a search in PBEsol, and corrected for its size", "program": "VASP 6.6.1, with our DFT code for the band gap and the permittivities, and pydefect 0.10.1 for the correction"}, "notes": ["Charges from +2 to −4 were calculated, in a supercell of 87 atoms whose images lie 10.1 Å apart. There, at one mean-value k-point, away from Γ, VASP relaxed 41 defect structures with PBEsol, and then, with r²SCAN, the best at each charge that the defect held. A relaxation stops, often at its first step in the second functional, once it is predicted to gain under 4 meV more in the first or 8 meV in the second, and that gain is counted. One that runs out of steps may have up to 50 meV left. The size correction (after Kumagai and Oba) uses a static permittivity of 20 to 37 by axis.", "At a charge of −2 or above, the vacancy's holes can bond the anions around it in many ways. So further starting structures brought those anions together, or moved one towards the empty site. The most promising new structures, if any, were also relaxed in r²SCAN, and count where it finds them clearly lower. A still lower one isn't ruled out.", "Only the nearest neighbours are listed, so longer bonds may be left out.", "The remaining notes are on the crystal's structure and ground state.", "In a wide-gap oxide of Ti, V, Nb, Ta, Mo or W, the gap in r²SCAN is typically 0 to 15% below the measured edge of absorption, by our tests."], "caution": "Some of these results are doubtful; see the notes after them.", "values": {"host_band_gap_eV": 4.76, "stable_charges": [2, 1, -4], "further_charges_may_be_stable": true, "transition_levels": [{"charges": "+2/+1", "above_valence_band_eV": null, "below_conduction_band_eV": null}, {"charges": "+1/-4", "above_valence_band_eV": 1.29, "below_conduction_band_eV": 3.48}]}, "structure": {"cell": {"a": 5.816, "c": 42.607}, "sites": [["Ba", "6c", 0, 0, 0.086], ["Ba", "6c", 0, 0, 0.1864], ["Ba", "6c", 0, 0, 0.3614], ["Sn", "3a", 0, 0, 0], ["Nb", "6c", 0, 0, 0.2762], ["Nb", "6c", 0, 0, 0.4492], ["O", "18h", 0.1635, 0.8365, 0.6944], ["O", "18h", 0.1636, 0.8364, 0.2521], ["O", "18h", 0.1634, 0.8366, 0.5313]], "relaxed_in": "r²SCAN", "starting_structure": "a calculated one from the Materials Cloud three-dimensional crystals database, as copied in the data set Massive Atomic Diversity"}, "ground_state": {"method": "r²SCAN", "program": "our DFT code", "energy_above_hull_meV_per_atom": 0, "magnetic_order": "none"}, "notes_on_the_results": {"notes": ["VASP then ran HSE06 on seven of the defect's structures and on the perfect cell, with the atoms held. Those are the states that were stable in r²SCAN or might become so, and the hybrid hasn't tested any other charge. The valence-band top is the perfect cell's highest level, moved by r²SCAN's step from its k-point to the true top, and the gap of 4.8 eV is HSE06's by our DFT code. These values leave out spin–orbit coupling, which narrows the ground state's gap by 0.02 eV.", "A hybrid can put a charge's structures and spins in another order than r²SCAN does, and tends to favour bonds between anions. So any other one that r²SCAN had relaxed was to be repeated too, if by r²SCAN's differences of energy it would come within 0.2 eV of being stable in HSE06, or within 0.8 eV where it has more such bonds than r²SCAN's choice. That added two runs, at a charge of +2 and 0. For the charge of +2, a state with one more such bond lies 0.03 eV below the first one that HSE06 ran, and takes its place. r²SCAN had put it 0.16 eV above its own choice. For the charge of 0, a state with one more such bond and no unpaired electron lies 0.16 eV below the first one that HSE06 ran, and takes its place. r²SCAN had put it about as low as its own choice.", "As the Fermi level rises through the gap, the defect's charge goes from +2 to +1, then −4. (+1/−4) lies 1.29 eV above the valence-band top and 3.48 eV below the conduction-band bottom. It takes more than one electron at once (negative U), and there the charge 0 lies 0.08 eV higher, −1 lies 0.15 eV higher, −2 lies 0.98 eV higher and −3 lies 0.60 eV higher.", "At a charge of −4, its 6 nearest O (at first 2.08 Å away) move about 0.2 Å outwards. At a charge of +1, with one unpaired electron and 92% of the atoms' spin on three O, one O atom nearby moves 1.7 Å towards the site, and then has 2 O at 1.37 Å. At a charge of +2, one O atom nearby moves 2.0 Å, into the empty site, and then has 2 O at 1.43 to 1.48 Å, while one other O atom moves 1.6 Å, and 4 atoms have between them formed 3 O–O bonds of 1.43 to 1.48 Å.", "At a charge of −1, HSE06 leaves a force of 2.1 eV/Å, net of any in the perfect cell, on an atom of a localised state that misses being stable by 0.15 eV, so that state might gain up to some tenths of an eV by relaxing.", "In the study in r²SCAN, the last hole at a charge of +2 is bound hardly more deeply, if at all, than one that traps itself in the perfect crystal, which gains 0.61 eV with its self-interaction avoided. So it may belong or pass to the host, and that charge may not be stable. In such a compound of Nb, HSE06's gap may be too wide as well as too narrow, and the levels' depths err with it.", "At one or more charges, the potentials at the distant atoms, on which the correction for the supercell's size is aligned, disagree among themselves. So that correction is unusually uncertain there, and the values that it's likeliest to spoil aren't given."], "on_the_method": {"known_error": "This sort of defect wasn't checked systematically, but donors' levels deeper than 0.1 eV were 0.3 eV from measured ones on average, and anion vacancies' 0.5 eV."}}, "run_times": {"this_property": ["Our DFT code, r²SCAN single point (29 atoms, 32 k-points): 14 s on 4 vCPUs (AMD EPYC).", "Our DFT code, HSE06 single point with band energies (29 atoms, 16 k-points, bands at 5 k-points): 3.0 min on 16 vCPUs (AMD EPYC).", "Our DFT code, r²SCAN single point with band energies (29 atoms, 50 k-points, bands at 4 k-points): 18 s on 4 vCPUs (AMD EPYC).", "Our DFT code, r²SCAN DFPT Γ-point phonons, permittivity and Born charges with their ground state (29 atoms, 32 k-points, further k-points of its own for the field's response): 1.8 min on 16 vCPUs (AMD EPYC).", "pydefect, finite-size charge corrections, 43 runs: 2 to 7 s each on 4 vCPUs, summing to 1.9 min.", "Its runs, timed or not, include those on the perfect crystal, and the semilocal search for the defect's structures."]}}